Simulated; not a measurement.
{"material": "amorphous As₃₅Sb₁₂Te₅₃", "family": "selector and phase-change alloys", "design": {"base": "Te", "second": "As", "second_percent": 35, "third": "Sb", "third_percent": 12, "fourth": null, "fourth_percent": 0}, "nominal_atomic_percent": {"As": 35.0, "Sb": 12.0, "Te": 53.0}, "method": "One cell of this glass, which learned potentials quenched from the melt and DFT then relaxed. One cell's values scatter about the glass's. The melts were cooled under a load, which was chosen to bring six trial glasses near their measured densities. So fast a quench leaves more disorder than a real glass has, and the composition may really crystallise or unmix. VASP then calculated the cells in r²SCAN+rVV10 at one k-point, without spin. A cell counts as relaxed if no force is over 0.15 eV/Å. A learned potential proposes how the ions follow a strain or a field, and directions in which it slides are pinned. That can leave one cell's modulus a fifth too high. The moduli are Voigt's averages, an upper bound. Neighbours are counted within 0.4 Å of the sum of their covalent radii but not across four-membered rings, and their means are over the atoms. The mean bond length averages each kind of bond's median. The formation energy is from the elements' crystals and molecules, whose runs had their own cutoff and k-meshes, with no correction. The electrons' responses are plain r²SCAN's. The spectrum is of independent electrons on a finer mesh, with the empty bands raised by HSE06's shift. Tauc's line is fitted where α is 100,000 to 400,000 per cm. The index is at 1550 nm, from that spectrum alone. The index leaves out the defects' absorption, below the Tauc gap or under 0.25 eV in r²SCAN. A nearly gapless cell's index can be a fifth from the others'.", "check_against_measurements": {"summary": "Against measurements on chalcogenide films and glasses, this method's mean error, and its root-mean-square error in a change, were: density 3% low and 4% (32 cases, and 1 with no value); Young's modulus 14% low and 20% (32 cases); index 7% high and 11% (18 cases); dielectric constant κ 4% high and 24% (8 cases, and 2 with no value); Tauc gap 22% low and 29% (27 cases). Over amorphous materials of all sorts, they were 1% high and 2% for 50 bond lengths, and 1% high and 13% for 53 coordination numbers. Between like materials the Tauc gap did no better than predicting no change. There were too few cases to judge dielectric constant κ. No formation energy or thermal conductivity was compared.", "properties": {"density": {"bar": "met", "least_change_taken_as_resolved": "10%"}, "Young's modulus": {"bar": "missed, with an error in a change of 20%, against a bar of 13% and 44% for predicting no change", "least_change_taken_as_resolved": "22%"}, "refractive index": {"bar": "missed, with an error in a change of 11%, against a bar of 3.5% and 22% for predicting no change", "least_change_taken_as_resolved": "13%"}, "mean bond length": {"bar": "missed, with an error in a change of 2.7% among films, against a bar of 2% and 22% for predicting no change", "least_change_taken_as_resolved": "4%"}, "mean coordination number": {"bar": "missed, with an error in a change of 13% (15% among films), against a bar of 10% and 69% for predicting no change", "least_change_taken_as_resolved": "17%"}}, "failed": {"Tauc gap, between like materials": "an error in a change of 29%, against a bar of 9% and 24% for predicting no change"}}, "atoms_in_the_cell": {"As": 34, "Sb": 12, "Te": 52}, "density_g_per_cm3": 5.645, "youngs_modulus_gpa": 27.744, "mean_coordination": 2.714, "mean_bond_length_angstrom": 2.754, "formation_energy_ev_per_atom": 0.074, "refractive_index": 4.956, "bulk_modulus_gpa": 19.935, "shear_modulus_gpa": 10.94, "hse06_gap_between_levels_at_gamma_ev": 0.981, "failures": ["It gave no response to a field. Its gap in r²SCAN is under 0.25 eV, which is too narrow for a finite field."], "structure_from_the_learned_potential": {"cubic_cell_side_angstrom": 14.531, "positions_angstrom": {"As": [[10.152, 4.571, 10.571], [5.376, 1.285, 8.903], [12.704, 1.765, 6.067], [5.357, 14.338, 5.738], [1.973, 12.602, 12.147], [2.657, 12.528, 4.112], [1.191, 13.212, 14.443], [3.918, 2.165, 10.716], [11.264, 5.392, 12.658], [13.18, 4.815, 1.701], [6.199, 7.627, 7.018], [5.963, 13.802, 3.387], [6.956, 7.258, 12.691], [2.047, 7.627, 11.912], [0.848, 7.497, 9.724], [8.607, 7.24, 0.016], [8.818, 1.548, 2.318], [3.354, 9.687, 7.642], [0.833, 4.157, 11.059], [6.251, 3.108, 4.343], [11.32, 4.146, 3.216], [8.275, 14.398, 4.035], [12.987, 12.926, 8.724], [0.314, 3.284, 2.664], [13.949, 6.632, 3.274], [12.376, 4.189, 5.505], [10.345, 7.722, 12.763], [11.044, 11.344, 8.858], [2.667, 5.27, 12.34], [13.787, 6.071, 11.026], [4.99, 8.376, 9.049], [7.756, 9.595, 0.424], [7.286, 1.371, 5.748], [1.639, 10.82, 0.47]], "Sb": [[12.926, 13.442, 11.312], [11.905, 9.33, 4.584], [4.435, 4.837, 10.356], [4.979, 8.067, 2.876], [11.065, 7.354, 7.74], [13.004, 13.003, 2.848], [8.263, 7.313, 4.492], [8.735, 14.42, 10.657], [0.139, 10.829, 8.843], [6.93, 5.202, 7.958], [11.252, 1.492, 14.058], [1.133, 10.374, 4.778]], "Te": [[6.945, 10.714, 12.027], [11.989, 9.014, 9.881], [13.58, 7.766, 6.42], [0.139, 7.027, 13.675], [4.117, 7.1, 5.469], [10.124, 11.768, 11.311], [7.153, 9.832, 9.334], [2.829, 11.949, 8.807], [4.452, 13.828, 14.399], [1.747, 0.589, 7.485], [10.244, 11.553, 2.928], [6.834, 4.667, 12.238], [4.312, 9.932, 12.442], [1.139, 14.378, 3.092], [1.832, 2.019, 14.259], [4.526, 3.598, 6.275], [11.406, 1.419, 2.89], [12.267, 4.874, 9.014], [2.197, 5.703, 8.413], [1.861, 7.237, 2.583], [9.507, 13.881, 7.933], [14.133, 3.203, 13.229], [3.724, 11.472, 1.933], [13.458, 11.864, 5.735], [12.356, 8.749, 14.167], [7.655, 2.434, 9.527], [10.362, 1.94, 7.269], [11.352, 1.395, 11.142], [4.983, 1.558, 2.538], [8.825, 0.074, 0.119], [9.025, 4.957, 6.052], [10.115, 10.851, 0.26], [14.223, 2.335, 8.16], [0.361, 4.77, 4.896], [7.266, 9.907, 3.03], [5.765, 3.4, 14.499], [9.586, 9.531, 6.232], [13.013, 13.136, 14.428], [0.106, 10.748, 11.691], [6.717, 12.326, 6.714], [6.576, 5.871, 2.291], [4.872, 7.781, 14.207], [0.951, 0.17, 10.966], [9.779, 4.006, 14.314], [5.774, 13.58, 10.262], [5.645, 1.177, 12.585], [8.691, 6.705, 9.854], [4.941, 10.443, 5.674], [10.579, 7.189, 2.927], [2.491, 1.723, 5.103], [2.396, 4.303, 1.471], [14.265, 10.37, 2.255]]}}, "structure_relaxed_by_dft": {"cubic_cell_side_angstrom": 14.63, "positions_angstrom": {"As": [[10.249, 4.667, 10.882], [5.491, 1.872, 8.809], [12.713, 1.743, 6.224], [5.227, 14.316, 5.69], [2.054, 12.516, 11.488], [3.25, 12.138, 3.589], [1.658, 12.89, 13.944], [3.966, 2.454, 10.683], [11.436, 5.459, 12.964], [13.138, 5.121, 2.09], [6.45, 7.805, 7.449], [6.315, 13.7, 3.531], [6.924, 7.364, 13.042], [1.896, 7.558, 12.181], [0.92, 7.391, 9.823], [8.761, 7.44, 0.185], [8.783, 1.709, 2.66], [3.515, 9.538, 7.362], [0.811, 4.154, 11.256], [6.005, 2.983, 4.307], [11.343, 4.246, 3.549], [8.415, 0.019, 4.427], [13.215, 12.618, 8.304], [0.047, 3.253, 2.763], [14.24, 6.697, 3.76], [12.53, 4.2, 5.751], [10.482, 7.762, 12.993], [11.106, 11.265, 8.767], [2.647, 5.267, 12.632], [13.857, 6.077, 11.094], [4.973, 8.619, 9.25], [7.951, 9.831, 0.277], [7.009, 1.403, 5.956], [2.157, 10.49, 14.499]], "Sb": [[12.96, 13.627, 11.333], [11.792, 10.06, 4.378], [4.526, 5.107, 10.676], [5.196, 7.995, 3.76], [10.972, 7.25, 7.539], [13.657, 13.161, 2.614], [8.497, 7.712, 4.316], [8.762, 14.546, 10.693], [0.22, 10.493, 8.35], [7.184, 5.346, 8.227], [11.231, 1.579, 14.368], [1.6, 10.123, 4.502]], "Te": [[5.952, 11.789, 12.354], [12.121, 8.915, 9.567], [13.493, 7.849, 6.078], [0.084, 7.076, 14.136], [4.543, 6.52, 6.133], [10.38, 11.797, 11.253], [6.96, 10.158, 9.958], [2.684, 11.934, 8.064], [4.662, 13.6, 14.351], [1.707, 0.634, 7.914], [10.541, 12.176, 2.66], [6.934, 4.783, 12.548], [3.797, 9.803, 12.448], [1.735, 13.927, 2.397], [1.627, 1.886, 14.329], [3.791, 3.513, 5.669], [11.421, 1.643, 3.057], [12.346, 4.901, 9.229], [2.173, 5.388, 8.747], [2.462, 7.916, 2.946], [9.692, 14.016, 8.027], [14.063, 3.287, 13.477], [4.283, 11.049, 1.393], [12.688, 12.884, 5.744], [12.578, 8.916, 14.248], [7.878, 2.575, 9.708], [10.324, 2.037, 7.362], [11.241, 1.426, 11.411], [5.069, 1.22, 2.56], [8.752, 0.246, 0.463], [8.843, 5.044, 5.946], [10.292, 11.19, 0.078], [14.11, 2.244, 8.424], [0.465, 4.489, 5.081], [7.52, 10.23, 2.784], [5.835, 3.367, 0.112], [9.474, 9.549, 6.296], [13.457, 12.864, 14.146], [0.037, 10.808, 11.208], [6.269, 12.566, 7.39], [5.965, 5.634, 2.043], [4.94, 7.425, 0.104], [0.995, 0.267, 11.116], [9.906, 4.1, 0.013], [5.587, 14.071, 9.913], [5.561, 1.234, 12.493], [8.896, 6.795, 10.025], [5.313, 10.359, 5.575], [10.817, 7.786, 2.704], [1.989, 1.359, 5.215], [2.343, 3.804, 1.628], [14.268, 10.385, 2.44]]}}, "run_times": ["melt and quench on a learned NEP in LAMMPS, and an anneal on PET-MAD-S 1.6, 6 runs (98 to 102 atoms): 715 to 1,155 s each on 4 vCPUs (AMD EPYC, Intel Xeon).", "r²SCAN+rVV10 relaxation in VASP, 6 runs (98 to 102 atoms): 852 to 2,938 s each on 16 vCPUs (AMD EPYC).", "r²SCAN response to a field in VASP, with no result, 2 runs: 96 to 8,894 s each on 16 vCPUs (AMD EPYC).", "r²SCAN+rVV10 elastic constants in VASP, 6 runs (98 to 102 atoms): 843 to 1,564 s each on 16 vCPUs (AMD EPYC, Intel Xeon).", "HSE06 levels in VASP, 4 runs (98 to 102 atoms): 162 to 240 s each on 16 vCPUs (AMD EPYC, Intel Xeon).", "r²SCAN optical spectrum in VASP, 4 runs (98 to 102 atoms): 350 to 995 s each on 16 vCPUs (AMD EPYC, Intel Xeon).", "r²SCAN response to a field in VASP, 2 runs (102 atoms): 2,771 to 9,732 s each on 16 vCPUs (AMD EPYC, Intel Xeon).", "r²SCAN+rVV10 force constants in VASP (102 atoms): 858 s on 16 vCPUs (AMD EPYC)."]}